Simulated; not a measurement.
{"formula": "V2WSe4S2", "space_group": "P3m1", "property": "band gap", "method": {"name": "HSE06, without phonons or spin–orbit coupling, but for the values that name the coupling", "program": "dft", "known_error": "In our tests on 44 magnetic insulators of 3d metals, HSE06 missed the measured gap, mostly an edge of absorption, by 0.7 eV on average, and was usually too wide."}, "notes": ["The least direct gap is taken within one spin.", "HSE06 can open a false gap in a magnetic chalcogenide, pnictide or intermetallic compound of V, Cr, Fe, Co or Ni that is really a metal, or make a real gap far too wide: in one of our tests three times the measured one.", "That is with the moments along c, and is only an estimate, since a magnet's band edges may be other states in the two methods.", "The remaining notes are on the crystal's structure and ground state.", "r²SCAN+rVV10 can choose the wrong magnetic order, or give one to a crystal that really has none."], "caution": "The crystal's structure or ground state is in some doubt; see the notes after the results.", "structure": {"cell": {"a": 3.265, "c": 19.705}, "sites": [["V", "1a", 0, 0, 0], ["V", "1b", "1/3", "2/3", 0.3293], ["W", "1a", 0, 0, 0.6506], ["Se", "1a", 0, 0, 0.2481], ["Se", "1a", 0, 0, 0.4105], ["Se", "1b", "1/3", "2/3", 0.0812], ["Se", "1b", "1/3", "2/3", 0.9188], ["S", "1b", "1/3", "2/3", 0.5729], ["S", "1b", "1/3", "2/3", 0.7283]], "relaxed_in": "r²SCAN+rVV10", "starting_structure": "a calculated one from the Alexandria database"}, "values": {"band_gap_eV": 0.74, "gap_type": "indirect", "valence_top_at": "A", "conduction_bottom_at": "H", "least_direct_gap_eV": 1.18, "least_direct_gap_at": "H", "band_gap_with_spin_orbit_eV": 0.73}, "ground_state": {"method": "r²SCAN+rVV10", "program": "dft", "energy_above_hull_meV_per_atom": 29, "band_gap_eV": 0.18, "band_gap_with_spin_orbit_eV": 0.17, "magnetic_order": "ferrimagnetic", "kind_of_order_is_decided_in_this_method": false}, "notes_on_the_results": {"notes": ["Both edges belong to the spin of the negative moments.", "The gap with spin–orbit coupling is HSE06's, less the 0.01 eV that the coupling takes from the gap in r²SCAN+rVV10 on this structure.", "The remaining notes are on the crystal's structure and ground state.", "The magnetic order is undecided, since the lowest states are too close to rank with confidence. Its opposed V moments are equal, as in an antiferromagnet, and it counts as ferrimagnetic only because no symmetry relates their sites.", "Calculated moments can open a gap as narrow as this crystal's in one that is really a metal, as r²SCAN's do in TaSe₂, though a real gap may also be wider."]}, "run_times": {"this_property": ["HSE06 single point with band energies (9 atoms, 98 k-points, bands at 6 k-points, spin-polarised): 2.1 min on 16 vCPUs (AMD EPYC).", "PBEsol+U single point, 4 runs (9 atoms, 25 k-points, spin-polarised): 8 to 17 s each on 4 vCPUs (AMD EPYC), summing to 47 s.", "PBEsol+U search for the lowest filling of the orbitals (9 atoms, 25 k-points, spin-polarised, light settings): 33 s on 4 vCPUs (AMD EPYC).", "HSE06 single point with band energies (9 atoms, 98 k-points, bands at 6 k-points, spin-polarised): 3.7 min on 16 vCPUs (AMD EPYC).", "Together these used 99 vCPU-minutes."]}}